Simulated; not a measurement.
{"formula": "YPd4Ga6", "space_group": "P-6m2", "property": "optical response and colour of a metal", "method": {"name": "r²SCAN", "program": "dft", "known_error": "In our tests on 21 metals, its reflectance near 633 nm missed the measured one by 4 percentage points in the median, but by 19 to 28 in copper, TiN and AuAl₂, and in an earlier test by 38 in VN."}, "notes": ["The spectrum is that of independent particles, without local fields or spin–orbit coupling. The free electrons' damping isn't calculated, but taken as 0.1 eV. The transitions between bands are smeared by 0.1 eV, and their lifetimes, which would smooth peaks and dips, are left out.", "A reflectance is a flat surface's at normal incidence, and the colour is that of its mirror reflection in daylight. They and ε are means over polarisations. The film is free-standing and has that mean ε, and the sunlight is AM1.5G. The sphere is far smaller than the wavelength, and a value for a range is a mean over photon energy.", "The lowest plasmon is taken as the first energy at which ε₁ rises through zero with an ε₂ under 2, or under 5 if that zero is sharp. The strongest peak of energy loss can lie far higher. Over 8 eV ε₁ often grazes zero, so the plasmon can be many eV wide, and another zero could have counted. Its energy hasn't been tested against measurement."], "values": {"unscreened_plasma_energy_of_free_electrons_eV": 5.22, "least_unscreened_plasma_energy_over_polarisations_eV": 4.54, "polarisation_of_plasmon_and_onset": "along c", "lowest_plasmon_eV": 13.56, "interband_onset_eV": null, "reflectance_percent": {"450 nm": 56, "550 nm": 67, "633 nm": 69, "650 nm": 70}, "permittivity_at_633_nm": {"ε1": -13, "ε2": 17}, "interband_ε2": {"0.5 eV": 94, "0.75 eV": 77, "1 eV": 42, "1.25 eV": 38, "1.5 eV": 26, "2 eV": 17, "3 eV": 8.7, "5 eV": 7.0}, "plasmonic_quality_−ε1/ε2_at_633_nm": 0.73, "colour_CIELAB": {"L*": 85, "a*": -1, "b*": 9, "C*": 9}, "sunlight_absorbed_by_an_opaque_piece_percent": 30, "daylight_through_a_10_nm_film_percent": 27, "width_of_hyperbolic_range_eV": 0.0, "absorption_of_a_small_sphere_in_water_um2_per_um3": {"400 to 700 nm": 20, "700 to 1350 nm": 3.4}, "mean_interband_ε2_from_800_to_2500_nm": 54}, "structure": {"cell": {"a": 7.301, "c": 3.993}, "sites": [["Y", "1a", 0, 0, 0], ["Pd", "1c", "1/3", "2/3", 0], ["Pd", "3k", 0.7985, 0.2015, 0.5], ["Ga", "3j", 0.5346, 0.4654, 0], ["Ga", "3k", 0.1971, 0.8029, 0.5]], "relaxed_in": "r²SCAN", "starting_structure": "a calculated one from the Alexandria database"}, "ground_state": {"method": "r²SCAN", "program": "dft", "energy_above_hull_meV_per_atom": 58, "magnetic_order": "none"}, "notes_on_the_results": {"notes": ["The free electrons' plasma energy is 5.22 eV (4.5 across c and 6.4 along c). The plasmon is given for light polarised along c, where the crystal conducts best. That polarisation's ε₁ first rises through zero at 3.02 eV, but with an ε₂ of 6.1 that is too damped to count as a plasmon. The lowest zero that is sharp, or has little loss, is the plasmon at 13.56 eV.", "For light polarised along c, the ε₂ of the transitions between bands is already over 1 at 0.3 eV, the lowest energy that is looked at, so no onset is given. A clear window, in which it stays under 1 just above the plasmon, is looked for only where the plasmon lies under 5 eV.", "At 633 nm, depending on the polarisation, it reflects 66% across c and 74% along c, a contrast of 8 points.", "The absorption of a small sphere of it in water has no strong, clear peak between 0.5 and 5 eV, but rises to 72 μm² per μm³ by 5 eV. The sphere's plasmon needs ε₁ near −3.5 and a small ε₂.", "From 3.03 eV to 3.31 eV, ε₁ is negative for one polarisation and positive for another. But to count as hyperbolic it has to be larger in size than ε₂ in both, and no such range is 0.05 eV wide. Within that stretch it comes nearest at 3.16 eV, where ε is −4.5 + 8.8i across c and 2.8 + 8.7i along c."]}, "run_times": {"this_property": ["r²SCAN single point with independent-particle optics (11 atoms, 396 k-points, 163 bands, k·p interpolation between the k-points): 3.8 min on 4 vCPUs (Intel Xeon)."]}}